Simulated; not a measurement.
{"formula": "Ni5Ga2Sb", "space_group": "I4/mmm", "property": "electric field gradients and quadrupole couplings", "method": {"name": "r²SCAN", "program": "our DFT code", "known_error": "In our tests on 74 crystals, none a known magnet or with a U, 83 quadrupole couplings lay typically 10% from the measured ones, but small ones can be far off, and in four salts with nearly degenerate d orbitals Fe's Mössbauer splittings were mostly 1.6 to 3 times too large."}, "notes": ["The gradients are for atoms at rest. Vzz is the tensor's principal value of largest size. A coupling is the size of eQVzz/h, for the isotope's tabulated quadrupole moment Q (Stone, IAEA, INDC(NDS)-0833, 2021). A site's number counts its element's sites in the structure's order.", "Spin–orbit coupling is left out, which can move the gradients at and beside Sb. In our tests it moved some heavy elements' by next to nothing, and Bi's in Bi₂Se₃ by over half.", "The gradients are those of the magnetic state, whose order, uneven filling of the orbitals or slight distortion can give a site a gradient or an asymmetry that the structure's symmetry forbids. Where it makes a site's atoms differ, the largest is given. An NQR line leaves out the hyperfine field of that order, which would split it."], "caution": "Some of these results are doubtful; see the notes after them.", "values": {"sites": {"Ni1": {"Vzz_1e21_V_per_m2": -5.06, "asymmetry": 0.0, "isotope": "61Ni", "quadrupole_coupling_size_MHz": 19.8, "highest_NQR_line_MHz": 9.92}, "Ni2": {"Vzz_1e21_V_per_m2": -3.15, "asymmetry": 0.23, "isotope": "61Ni", "quadrupole_coupling_size_MHz": 12.3, "highest_NQR_line_MHz": 6.23}, "Ga": {"Vzz_1e21_V_per_m2": -4.15, "asymmetry": 0.0, "isotope": "69Ga", "quadrupole_coupling_size_MHz": 17.1, "highest_NQR_line_MHz": 8.57}, "Sb": {"Vzz_1e21_V_per_m2": 4.05, "asymmetry": 0.0, "Vzz_axis": "along c", "isotope": "121Sb", "quadrupole_coupling_size_MHz": 53.2, "highest_NQR_line_MHz": 16.0}}}, "structure": {"cell": {"a": 3.746, "c": 14.005}, "sites": [["Ni", "2a", 0, 0, 0], ["Ni", "8g", 0, 0.5, 0.1317], ["Ga", "4e", 0, 0, 0.2448], ["Sb", "2b", 0, 0, 0.5]], "relaxed_in": "r²SCAN", "starting_structure": "a calculated one from the Alexandria database"}, "ground_state": {"method": "r²SCAN", "program": "our DFT code", "energy_above_hull_meV_per_atom": 93, "magnetic_order": "ferromagnetic", "kind_of_order_is_decided_in_this_method": false}, "notes_on_the_results": {"notes": ["By Löwdin's projections, Sb's p orbital along the axis of Vzz holds 1.15 electrons, and the two across it 1.22 each on average. These counts move charge from anions to cations, so they compare only between sites with like neighbours, and to about 0.03 electron. In our tests an imbalance of under 0.2 electron followed the gradient poorly.", "The gradient at Ni1 and Ni2 is less sure than the known error says. In our repeats of gradients over 0.3 × 10²¹ V/m² that passed our other checks, our DFT code's and VASP's sizes differed by over a quarter at 17 of 48 sites of Ni and 12 of 44 of Ir, against 4% of all others.", "At Ni1, Ni2 and Ga, a coarser mesh of k-points may change the gradient by up to a quarter, or by 0.04 × 10²¹ V/m² where it is small.", "The remaining notes are on the crystal's structure and ground state.", "The magnetic order is undecided, since the lowest states are too close to rank with confidence. DFT often gives a metal weak moments that the real one lacks, so this one's may not be real."]}, "run_times": {"this_property": ["Our DFT code, r²SCAN single point with electric field gradients, 2 runs (8 atoms, spin-polarised): 49 s (1,944 k-points) and 1.8 min (4,096 k-points) on 16 vCPUs (AMD EPYC).", "Our DFT code, r²SCAN single point (8 atoms, 1,125 k-points, spin-polarised): 1.9 min on 4 vCPUs (AMD EPYC).", "Together these used 48 vCPU-minutes."]}}